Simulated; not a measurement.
{"formula": "Sr4Ir2Ga3", "space_group": "C2/m", "property": "optical response and colour of a metal", "method": {"name": "r²SCAN", "program": "dft", "known_error": "In our tests on 21 metals, its reflectance near 633 nm missed the measured one by 4 percentage points in the median, but by 19 to 28 in copper, TiN and AuAl₂, and in an earlier test by 38 in VN."}, "notes": ["The spectrum is that of independent particles, without local fields or spin–orbit coupling. The free electrons' damping isn't calculated, but taken as 0.1 eV. The transitions between bands are smeared by 0.1 eV, and their lifetimes, which would smooth peaks and dips, are left out.", "A reflectance is a flat surface's at normal incidence, and the colour is that of its mirror reflection in daylight. They and ε are means over polarisations. The film is free-standing and has that mean ε, and the sunlight is AM1.5G. The sphere is far smaller than the wavelength, and a value for a range is a mean over photon energy.", "The lowest plasmon is taken as the first energy at which ε₁ rises through zero with an ε₂ under 2, or under 5 if that zero is sharp. The strongest peak of energy loss can lie far higher. Over 8 eV ε₁ often grazes zero, so the plasmon can be many eV wide, and another zero could have counted. Its energy hasn't been tested against measurement."], "structure": {"cell": {"a": 16.695, "b": 4.043, "c": 7.517, "beta": 108.89}, "sites": [["Sr", "4i", 0.2286, 0, 0.1878], ["Sr", "4i", 0.4231, 0, 0.6134], ["Ir", "4i", 0.4158, 0, 0.0541], ["Ga", "2a", 0, 0, 0], ["Ga", "4i", 0.0998, 0, 0.7583]], "relaxed_in": "r²SCAN", "starting_structure": "a calculated one from the Alexandria database"}, "values": {"unscreened_plasma_energy_of_free_electrons_eV": 2.92, "least_unscreened_plasma_energy_over_polarisations_eV": 2.14, "polarisation_of_plasmon_and_onset": "in the direction in which the crystal conducts best", "lowest_plasmon_eV": 11.1, "interband_onset_eV": null, "reflectance_percent": {"450 nm": 41, "550 nm": 46, "633 nm": 52, "650 nm": 53}, "permittivity_at_633_nm": {"ε1": -4.0, "ε2": 12}, "interband_ε2": {"0.5 eV": 41, "0.75 eV": 31, "1 eV": 35, "1.25 eV": 24, "1.5 eV": 17, "2 eV": 11, "3 eV": 8.2, "5 eV": 4.8}, "plasmonic_quality_−ε1/ε2_at_633_nm": 0.34, "colour_CIELAB": {"L*": 74, "a*": 4, "b*": 6, "C*": 7}, "sunlight_absorbed_by_an_opaque_piece_percent": 47, "daylight_through_a_10_nm_film_percent": 42, "width_of_hyperbolic_range_eV": 0.0, "absorption_of_a_small_sphere_in_water_um2_per_um3": {"400 to 700 nm": 24, "700 to 1350 nm": 6.8}, "mean_interband_ε2_from_800_to_2500_nm": 29}, "ground_state": {"method": "r²SCAN", "program": "dft", "energy_above_hull_meV_per_atom": 58, "magnetic_order": "none"}, "notes_on_the_results": {"notes": ["The free electrons' plasma energy is 2.92 eV (3.7 along b, 2.7 at 31° from a and 2.1 at 50° from c). The plasmon is given for light polarised in the direction in which the crystal conducts best. That polarisation's ε₁ first rises through zero at 0.72 eV, but with an ε₂ of 47 that is too damped to count as a plasmon. The lowest zero that is sharp, or has little loss, is the plasmon at 11.10 eV.", "For light polarised in the direction in which the crystal conducts best, the ε₂ of the transitions between bands is already over 1 at 0.3 eV, the lowest energy that is looked at, so no onset is given. A clear window, in which it stays under 1 just above the plasmon, is looked for only where the plasmon lies under 5 eV.", "At 633 nm, by axis, ε is −11 + 14i along b, −1.4 + 9.1i at 6° from c and 0.24 + 12i nearly perpendicular to the bc plane. Depending on the polarisation, the reflectance runs from 42 to 67%, a contrast of 25 points.", "The absorption of a small sphere of it in water has no strong, clear peak between 0.5 and 5 eV, but rises to 95 μm² per μm³ by 5 eV. The sphere's plasmon needs ε₁ near −3.5 and a small ε₂.", "From 0.69 eV to 4.94 eV, ε₁ is negative for one polarisation and positive for another, and that is the widest of several such stretches. But to count as hyperbolic it has to be larger in size than ε₂ in both, and no such range is 0.05 eV wide. Within that stretch it comes nearest at 1.40 eV, where ε is −20 + 28i along b and 7.9 + 14i nearly perpendicular to the bc plane."]}, "run_times": {"this_property": ["r²SCAN single point with independent-particle optics (9 atoms, 288 k-points, 154 bands, k·p interpolation between the k-points): 55 s on 16 vCPUs (AMD EPYC)."]}}